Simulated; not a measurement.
{"formula": "TaCoSn", "space_group": "F-43m", "property": "point defect", "of": {"defect": "Co vacancy"}, "method": {"name": "HSE06 supercell at one k-point, with the atoms held where r²SCAN left them after a search in PBEsol, and corrected for its size", "program": "VASP 6.6.1, with our DFT code for the band gap and the permittivities, and pydefect 0.10.1 for the correction"}, "notes": ["Charges from +3 to −1 were calculated, in a supercell of 48 atoms whose images lie 10.3 Å apart. There, at one mean-value k-point, away from Γ, VASP relaxed eleven defect structures with PBEsol, and then, with r²SCAN, the best at each charge that the defect held. A relaxation stops, often at its first step in the second functional, once it is predicted to gain under 4 meV more in the first or 8 meV in the second, and that gain is counted. One that runs out of steps may have up to 50 meV left. The size correction (after Kumagai and Oba) uses a static permittivity of 29.", "Each charge's spin was chosen at a k-point that splits degenerate levels, and in PBEsol unless another came close there, so a higher one may be the true one.", "HSE06 may make the gap of a non-magnetic compound of Co far too wide, as it does pyrite's by over 1 eV, so levels may lie nearer one edge or both than is given.", "The remaining notes are on the crystal's structure and ground state.", "In an intermetallic compound, boride, carbide or silicide of a transition metal, the gap in r²SCAN can be too wide as well as too narrow."], "caution": "Some of these results are doubtful; see the notes after them.", "structure": {"cell": {"a": 5.919}, "sites": [["Ta", "4a", 0, 0, 0], ["Co", "4c", 0.25, 0.25, 0.25], ["Sn", "4b", 0.5, 0.5, 0.5]], "relaxed_in": "r²SCAN", "starting_structure": "a calculated one from the Materials Cloud three-dimensional crystals database, as copied in the data set Massive Atomic Diversity"}, "values": {"host_band_gap_eV": 1.52, "stable_charges": null, "transition_levels": [{"charges": "+3/+2", "above_valence_band_eV": null, "below_conduction_band_eV": null}, {"charges": "+2/+1", "above_valence_band_eV": null, "below_conduction_band_eV": null}, {"charges": "+1/0", "above_valence_band_eV": null, "below_conduction_band_eV": null}]}, "ground_state": {"method": "r²SCAN", "program": "our DFT code", "energy_above_hull_meV_per_atom": 0, "magnetic_order": "none"}, "notes_on_the_results": {"notes": ["VASP then ran HSE06 on four of the defect's structures and on the perfect cell, with the atoms held. Those are the states that were stable in r²SCAN or might become so, and the hybrid hasn't tested any other charge. The valence-band top is the perfect cell's highest level, moved by r²SCAN's step from its k-point to the true top, and the gap of 1.5 eV is HSE06's by our DFT code. These values leave out spin–orbit coupling, which narrows the ground state's gap by 0.02 eV.", "A carrier is widely spread in the hybrid. In so small a cell its exchange with itself and the size correction then make its level too deep, so that isn't settled.", "As the Fermi level rises through the gap, the defect's charge seems to go from +3 to +2, then +1, then 0. (+3/+2) isn't settled, and came out 0.50 eV above the valence-band top and 1.03 eV below the conduction-band bottom. (+2/+1) isn't settled, and came out 0.55 eV above the valence-band top and 0.98 eV below the conduction-band bottom. (+1/0) isn't settled, and came out 1.23 eV above the valence-band top and 0.29 eV below the conduction-band bottom. No negative state was found to be stable in the gap.", "Counting from the valence-band top, the study from r²SCAN's energies, in the same gap, has (+3/+2) at 0.21 eV; (+2/+1) at 0.31 eV; (+1/0) shallow, about 0.019 eV from the conduction-band bottom by a hydrogen-like model.", "At a charge of +1, its 4 nearest Ta (at first 2.56 Å away) move by under 0.05 Å on average, and its 4 nearest Sn (at first 2.56 Å away) move about 0.1 Å inwards. At a charge of 0, with one unpaired electron and 30% of the atoms' spin on two Co, its 4 nearest Ta (at first 2.56 Å away) move by under 0.05 Å on average, and its 4 nearest Sn (at first 2.56 Å away) move about 0.1 Å inwards. At a charge of +2, with one unpaired electron and 50% of the atoms' spin on two Co, its 4 nearest Ta (at first 2.56 Å away) move about 0.05 Å outwards, and its 4 nearest Sn (at first 2.56 Å away) move about 0.05 Å inwards. At a charge of +3, with two unpaired electrons and 57% of the atoms' spin on three Co, its 4 nearest Ta (at first 2.56 Å away) move about 0.05 Å outwards, and its 4 nearest Sn (at first 2.56 Å away) move about 0.05 Å inwards.", "At a charge of +3, HSE06 leaves a force of 0.8 eV/Å, net of any in the perfect cell, on an atom, so that state might gain up to some tenths of an eV by relaxing. At a charge of 0 a carrier has a wide orbital, which in so small a cell gains up to 0.16 eV too much by exchange with itself, so it may be bound that much less.", "At a charge of +3 the host's own atoms have taken moments in the hybrid, which the runs without spin lack. That can make it far too stable, so these levels and energies can't be trusted."], "on_the_method": {"known_error": "This sort of defect wasn't checked systematically, but donors' levels deeper than 0.1 eV were 0.3 eV from measured ones on average, and anion vacancies' 0.5 eV."}}, "run_times": {"this_property": ["Our DFT code, r²SCAN single point (3 atoms, 6×6×6 k-mesh): 5 s on 4 vCPUs (Intel Xeon).", "Our DFT code, HSE06 single point with band energies (3 atoms, 7×7×7 k-mesh, bands at 4 k-points): 23 s on 16 vCPUs (Intel Xeon).", "Our DFT code, r²SCAN single point with band energies (3 atoms, 7×7×7 k-mesh, bands at 4 k-points): 5 s on 4 vCPUs (Intel Xeon).", "Our DFT code, r²SCAN DFPT Γ-point phonons, permittivity and Born charges with their ground state (3 atoms, 7×7×7 k-mesh, further k-points of its own for the field's response): 10 s on 4 vCPUs (Intel Xeon).", "pydefect, finite-size charge corrections, 15 runs: 1 to 3 s each on 4 vCPUs, summing to 29 s.", "Its runs, timed or not, include those on the perfect crystal, and the semilocal search for the defect's structures."]}}